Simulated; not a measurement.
{"formula": "C12H12N6O2", "space_group": "P2_1/c", "property": "band gap", "method": {"name": "HSE06, without phonons or spin–orbit coupling, but for the values that name the coupling", "program": "dft", "known_error": ""}, "notes": ["Coordinates of k are in the reciprocal axes of the conventional cell."], "structure": {"cell": {"a": 4.687, "b": 16.303, "c": 8.327, "beta": 113.86}, "sites": [["C", "4e", 0.0613, 0.0875, 0.1752], ["C", "4e", 0.081, 0.5359, 0.485], ["C", "4e", 0.0945, 0.0882, 0.6393], ["C", "4e", 0.198, 0.7162, 0.7945], ["C", "4e", 0.2245, 0.1339, 0.7948], ["C", "4e", 0.3344, 0.6709, 0.9477], ["H", "4e", 0.0964, 0.5913, 0.2577], ["H", "4e", 0.091, 0.1498, 0.1353], ["H", "4e", 0.2169, 0.0369, 0.6137], ["H", "4e", 0.3168, 0.7313, 0.2696], ["H", "4e", 0.286, 0.0634, 0.2638], ["H", "4e", 0.5638, 0.687, 0.0447], ["O", "4e", 0.4919, 0.6181, 0.5726], ["N", "4e", 0.083, 0.1977, 0.8279], ["N", "4e", 0.1866, 0.6073, 0.9805], ["N", "4e", 0.3506, 0.549, 0.6098]], "relaxed_in": "r²SCAN+rVV10", "starting_structure": "a measured one from the Crystallography Open Database"}, "values": {"band_gap_eV": 3.9, "gap_type": "direct", "valence_top_at": "zone-boundary point k = (0.5, 0, 0)", "conduction_bottom_at": "zone-boundary point k = (0.5, 0, 0)", "least_direct_gap_eV": 3.9, "band_gap_with_spin_orbit_eV": 3.9}, "ground_state": {"method": "r²SCAN+rVV10", "program": "dft", "energy_above_hull_meV_per_atom": 353, "band_gap_eV": 3.03, "magnetic_order": "none"}, "notes_on_the_results": {"notes": ["The valence bands are as high at a point near k = (0.4, 0, 0.2), to within 0.01 eV.", "Spin–orbit coupling doesn't change the gap in r²SCAN on this structure, and so is taken not to change HSE06's.", "The remaining notes are on the crystal's structure and ground state.", "Its volume ends 9% smaller than in the measured structure from which it began. The calculation leaves out thermal and zero-point expansion."]}, "run_times": {"this_property": ["HSE06 single point with band energies (64 atoms, 10 k-points, bands at 8 k-points): 49 s on 16 vCPUs (Intel Xeon).", "r²SCAN single point, 2 runs (64 atoms): 7 s (16 k-points) and 22 s (72 k-points) on 16 vCPUs (Intel Xeon).", "r²SCAN single point with band energies, 3 runs (64 atoms, 16 k-points): from 8 s (bands at 10 k-points) to 21 s (bands at 52 k-points) on 16 vCPUs (Intel Xeon), summing to 46 s.", "r²SCAN+SOC single point with band energies (64 atoms, 16 k-points, with a search for the band edges over many further k-points): 29 s on 16 vCPUs (Intel Xeon).", "Together these used 41 vCPU-minutes.", "Of these, the runs added for a study of the band edges with spin–orbit coupling (methods run: r²SCAN, r²SCAN+SOC) used 28 vCPU-minutes.", "A calculation may also rest on runs that weren't added for it."]}}